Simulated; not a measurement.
{"formula": "MgAg5Zn2", "space_group": "I4/mmm", "property": "relaxed structure and formation energy", "method": {"name": "r²SCAN", "program": "dft", "known_error": "On alloys and other crystals with few anions or none in our tests, it missed measured formation enthalpies by 0.05 eV per atom and volumes by 1.5% on average. Its competing phases and elements may have used any of our builds. Put on one zero, their energies agreed within 0.13 meV per atom in nine of ten, but about one magnetic run in fifty ended in another state."}, "notes": ["A learned potential took the relaxation's first steps, and DFT finished it. No distortion of lower symmetry was looked for, except any that an order of spins or orbitals brings, so the crystal may be unstable against one.", "The hull is built from a list of measured and predicted phases of these elements, in the same method. Most of those were relaxed by a learned potential and then loosely by DFT, which in a few left the potential's cell as it was.", "In our tests the cohesive energies of 22 transition metals missed by 0.4 eV per atom on average, and a compound carries its elements' errors in proportion.", "The states at the Fermi level are averaged over about 0.1 eV.", "A label such as Ag1 counts that element's sites, in the structure's order.", "The formation energy is relative to hcp Mg, fcc Ag and hcp Zn.", "Our list of phases has no other structure of this formula, so none was compared."], "caution": "Some of these results are doubtful; see the notes after them.", "values": {"formation_energy_eV_per_atom": -0.049, "energy_above_hull_meV_per_atom": 41, "cohesive_energy_eV_per_atom": 2.42, "band_gap_eV": 0.0, "states_at_fermi_level_per_eV_per_atom": 0.28, "unenhanced_sommerfeld_coefficient_mJ_per_K2_per_mol_of_atoms": 0.67, "density_g_per_cm3": 8.71, "volume_Å3_per_atom": 16.55, "magnetic_order": "none", "dimensions_of_bonding": 3, "is_polar": false, "nearest_neighbours_Å": {"Ag–Ag": 2.78, "Ag–Zn": 2.78, "Mg–Ag": 2.78}, "neighbours": {"Mg": "10 Ag (8 at 2.78 and 2 at 3.12 Å) and 4 Zn at 3.26 Å", "Ag1": "8 Ag at 2.78 Å, 2 Mg at 3.12 Å and 4 Zn at 3.26 Å", "Ag2": "2 Mg at 2.78 Å, 8 Ag (2 at 2.78, 2 at 3.12 and 4 at 3.26 Å) and 4 Zn at 2.78 Å", "Zn": "10 Ag (8 at 2.78 and 2 at 3.26 Å), 2 Zn at 3.12 Å and 2 Mg at 3.26 Å"}, "lowest_mixture_of_other_formulas": [{"formula": "MgAg3", "space_group": "Cmcm", "share_of_atoms": 0.5, "formation_energy_eV_per_atom": -0.13, "structure_is_by_analogy": true}, {"formula": "Ag6Zn7", "space_group": "R-3m", "share_of_atoms": 0.406, "formation_energy_eV_per_atom": -0.052, "structure_is_from": "Alexandria"}, {"formula": "Ag2Zn", "space_group": "P-62m", "share_of_atoms": 0.094, "formation_energy_eV_per_atom": -0.038, "structure_is_from": "Alexandria"}], "energy_above_that_mixture_meV_per_atom": 41}, "structure": {"cell": {"a": 6.516, "c": 6.238}, "sites": [["Mg", "2a", 0, 0, 0], ["Ag", "2b", 0, 0, 0.5], ["Ag", "8f", 0.25, 0.25, 0.25], ["Zn", "4c", 0, 0.5, 0]], "relaxed_in": "r²SCAN", "before_relaxation": {"source": "a calculated one from the Alexandria database", "space_group": "I4/mmm", "cell": {"a": 6.51, "c": 6.468}, "sites": [["Mg", "2a", 0, 0, 0], ["Ag", "2b", 0, 0, 0.5], ["Ag", "8f", 0.25, 0.25, 0.25], ["Zn", "4c", 0, 0.5, 0]]}}, "notes_on_the_results": {"notes": ["In a separate calculation of its elastic constants at 0 K, a strain lowered the structure's energy, so it came out mechanically unstable. These values are for it undistorted.", "No lower state came from starting with parallel spins."]}, "run_times": {"relaxation_and_ground_state": ["The learned potential PET-MAD, first guess at the structure, which DFT may not use (8 atoms): 13 s on 4 vCPUs (Intel Xeon).", "r²SCAN single point, 5 runs (8 atoms): from 11 s (256 k-points, light settings) to 20 s (9×9×9 k-mesh) on 4 vCPUs (Intel Xeon), summing to 77 s.", "r²SCAN relaxation (8 atoms, 256 k-points, 8 steps): 30 s on 4 vCPUs (Intel Xeon).", "r²SCAN relaxation (8 atoms, 9×9×9 k-mesh, 4 steps): 6 s on 16 vCPUs (AMD EPYC).", "r²SCAN single point with band energies (8 atoms, 7×7×7 k-mesh, bands at 150 k-points): 2.0 min on 4 vCPUs (Intel Xeon).", "Together these used 18 vCPU-minutes."]}}